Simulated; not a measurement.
{"formula": "MgAgZn4", "space_group": "F-43m", "property": "electron–phonon coupling and superconductivity", "method": {"name": "Harmonic phonons and their coupling to the electrons by linear response in r²SCAN, without spin–orbit coupling, and then the isotropic Eliashberg equations, with an assumed μ* of 0.13, the conventional value (arXiv:cond-mat/9604124), which we take at the phonons' root mean square energy", "program": "dft", "known_error": "In our tests on 39 superconductors it gave 0.3 to 5.5 times the measured transition temperature, and typically 1.3 times, on 20 its λ was typically 1.5 times the value inferred from experiment, and a few metals that hardly superconduct, or don't, got transitions of up to 12 K."}, "notes": ["The mesh of phonons stands for a supercell 12 Å wide. The electrons' smearing of 0.4 eV, with which the phonons were calculated, can hide a weak charge-density wave. For the sums over the Fermi surface, the phonons and their coupling were interpolated onto a much denser mesh.", "A transition temperature of zero means that none was found down to 0.1 K.", "Our own script gets the gap at 0 K, which is Δ and not 2Δ, from the isotropic transition by Mitrović's fit, the coherence length from that gap, and the penetration depth from λ and the plasma energy, as means over directions for a crystal without defects."], "caution": "Some of these results are doubtful; see the notes after them.", "values": {"electron_phonon_coupling_lambda": 0.37, "lambda_by_the_element_that_moves": {"Mg": 0.05, "Ag": 0.08, "Zn": 0.24}, "three_lowest_branches_share_of_lambda_percent": 26, "most_strongly_coupled_share_of_the_zone_that_gives_half_of_lambda_percent": 45, "superconducting_temperature_K": 0.12, "superconducting_temperature_at_other_mu_star_K": {"0.10": 0.34, "0.16": 0}, "superconducting_temperature_anisotropic_K": 0.13, "superconducting_temperature_by_mcmillans_formula_K": 0.14, "superconducting_temperature_by_allen_and_dynes_formula_K": 0.14, "superconducting_gap_meV": 0.018, "london_penetration_depth_nm": 37, "coherence_length_nm": 8300, "sommerfeld_coefficient_with_phonon_enhancement_mJ_per_K2_per_mol_of_formula_units": 4.8, "states_of_both_spins_at_fermi_level_per_eV_per_atom": 0.25, "plasma_energy_eV": 6.3, "root_mean_square_fermi_speed_1e6_m_per_s": 0.97, "coupling_weighted_logarithmic_mean_phonon_energy_meV": 13, "coupling_weighted_root_mean_square_phonon_energy_meV": 17, "lambda_times_mean_square_phonon_energy_meV2": 110, "phonon_energy_below_which_half_of_lambda_lies_meV": 12, "highest_phonon_energy_meV": 37}, "structure": {"cell": {"a": 7.176}, "sites": [["Mg", "4a", 0, 0, 0], ["Ag", "4c", 0.25, 0.25, 0.25], ["Zn", "16e", 0.6249, 0.6249, 0.6249]], "relaxed_in": "r²SCAN", "starting_structure": "a calculated one from the Alexandria database"}, "ground_state": {"method": "r²SCAN", "program": "dft", "energy_above_hull_meV_per_atom": 0, "magnetic_order": "none"}, "notes_on_the_results": {"notes": ["The anisotropic transition temperature is from equations that let the gap vary over the Fermi surface, and follow the density of states away from the Fermi level. At a quarter of that temperature, the middle 90% of the states at the Fermi level have gaps of 0.016 to 0.021 meV, a spread of 27% of their mean. With a transition under 1 K, that spread is unsure, and isn't among the values.", "With an eighth of the points on the mesh for the Fermi surface, λ comes out within 1%, and the transition within 0.1 K. The full mesh's density of states is within 3% of the converged one. The phonons' own mesh wasn't refined. At q = (0.5, 0.5, 0.5) in the reciprocal axes of the cell that is given, where a distortion would double the primitive cell, the phonons are merely interpolated, so an instability there could be missed."]}, "run_times": {"this_property": ["r²SCAN single point, 2 runs (6 atoms): 6 s (5×5×5 k-mesh) and 16 s (1,024 k-points) on 4 vCPUs (Intel Xeon).", "r²SCAN relaxation (6 atoms, 432 k-points, 2 steps): 8 s on 4 vCPUs (Intel Xeon).", "r²SCAN DFPT electron–phonon coupling with its ground state, Boltzmann resistivity and Eliashberg equations (6 atoms, 432 k-points, 16-point q-mesh, 8,192-point fine k- and q-mesh): 16 min on 16 vCPUs (Intel Xeon).", "Together these used 4.2 vCPU-hours."]}}